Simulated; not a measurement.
{"formula": "Y6Ag2Zn", "space_group": "Immm", "property": "optical response and colour of a metal", "method": {"name": "r²SCAN", "program": "dft", "known_error": "In our tests on 21 metals, its reflectance near 633 nm missed the measured one by 4 percentage points in the median, but by 19 to 28 in copper, TiN and AuAl₂, and in an earlier test by 38 in VN."}, "notes": ["The spectrum is that of independent particles, without local fields or spin–orbit coupling. The free electrons' damping isn't calculated, but taken as 0.1 eV. The transitions between bands are smeared by 0.1 eV, and their lifetimes, which would smooth peaks and dips, are left out.", "A reflectance is a flat surface's at normal incidence, and the colour is that of its mirror reflection in daylight. They and ε are means over polarisations. The film is free-standing and has that mean ε, and the sunlight is AM1.5G. The sphere is far smaller than the wavelength, and a value for a range is a mean over photon energy.", "r²SCAN puts the filled d bands of Ag too high, so any transitions from them begin too low, in a true metal by some tenths of an eV.", "The lowest plasmon is taken as the first energy at which ε₁ rises through zero with an ε₂ under 2, or under 5 if that zero is sharp. The strongest peak of energy loss can lie far higher. Over 8 eV ε₁ often grazes zero, so the plasmon can be many eV wide, and another zero could have counted. Its energy hasn't been tested against measurement."], "values": {"unscreened_plasma_energy_of_free_electrons_eV": 1.82, "least_unscreened_plasma_energy_over_polarisations_eV": 1.62, "polarisation_of_plasmon_and_onset": "along c", "lowest_plasmon_eV": 11.8, "interband_onset_eV": null, "reflectance_percent": {"450 nm": 53, "550 nm": 56, "633 nm": 56, "650 nm": 57}, "permittivity_at_633_nm": {"ε1": -4.3, "ε2": 16}, "interband_ε2": {"0.5 eV": 69, "0.75 eV": 46, "1 eV": 33, "1.25 eV": 27, "1.5 eV": 25, "2 eV": 16, "3 eV": 8.1, "5 eV": 4.7}, "plasmonic_quality_−ε1/ε2_at_633_nm": 0.27, "colour_CIELAB": {"L*": 80, "a*": -1, "b*": 3, "C*": 3}, "sunlight_absorbed_by_an_opaque_piece_percent": 41, "daylight_through_a_10_nm_film_percent": 29, "width_of_hyperbolic_range_eV": 0.0, "absorption_of_a_small_sphere_in_water_um2_per_um3": {"400 to 700 nm": 23, "700 to 1350 nm": 5.7}, "mean_interband_ε2_from_800_to_2500_nm": 37}, "structure": {"cell": {"a": 9.76, "b": 10.05, "c": 10}, "sites": [["Y", "8l", 0, 0.1723, 0.2189], ["Y", "8m", 0.3248, 0, 0.2673], ["Y", "8n", 0.3072, 0.2463, 0], ["Ag", "4e", 0.1464, 0, 0], ["Ag", "4g", 0, 0.3661, 0], ["Zn", "2b", 0, 0.5, 0.5], ["Zn", "2c", 0.5, 0.5, 0]], "relaxed_in": "r²SCAN", "starting_structure": "a calculated one from the Alexandria database"}, "ground_state": {"method": "r²SCAN", "program": "dft", "energy_above_hull_meV_per_atom": 58, "magnetic_order": "none"}, "notes_on_the_results": {"notes": ["The free electrons' plasma energy is 1.82 eV (1.6 along a, 1.8 along b and 2.0 along c). The plasmon is given for light polarised along c, where the crystal conducts best. That polarisation's ε₁ first rises through zero at 4.27 eV, but with an ε₂ of 4.8 that is too damped to count as a plasmon. With such a loss a zero counts only if its width is under a fifth of its energy, and this one's width is more than that energy. The lowest zero that is sharp, or has little loss, is the plasmon at 11.80 eV.", "For light polarised along c, the ε₂ of the transitions between bands is already over 1 at 0.3 eV, the lowest energy that is looked at, so no onset is given. A clear window, in which it stays under 1 just above the plasmon, is looked for only where the plasmon lies under 5 eV.", "At 633 nm, depending on the polarisation, it reflects 56% along a, 59% along b and 54% along c, a contrast of 4 points by the unrounded values.", "The absorption of a small sphere of it in water has no strong, clear peak between 0.5 and 5 eV, but rises to 70 μm² per μm³ by 5 eV. The sphere's plasmon needs ε₁ near −3.5 and a small ε₂.", "From 4.69 eV to 5.18 eV, ε₁ is negative for one polarisation and positive for another, and that is the widest of several such stretches. But to count as hyperbolic it has to be larger in size than ε₂ in both, and no such range is 0.05 eV wide. Within that stretch it comes nearest at 4.82 eV, where ε is −0.46 + 3.9i along a, −0.08 + 4.6i along b and 0.57 + 4.7i along c."]}, "run_times": {"this_property": ["r²SCAN single point with independent-particle optics (18 atoms, 5×5×5 k-mesh, 311 bands, k·p interpolation between the k-points): 79 s on 16 vCPUs (Intel Xeon)."]}}